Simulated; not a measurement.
{"formula": "NiRuRhPt", "space_group": "I-4m2", "property": "Mössbauer parameters", "of": {"nucleus": "99Ru"}, "method": {"name": "r²SCAN", "program": "dft", "known_error": "In our tests its isomer shifts missed 11 measured ones by 0.06 mm/s on average, of a range of 1.9."}, "notes": ["The parameters are for atoms at rest. Velocities are for the γ ray of 89.4 keV. The coupling is eQVzz, for the excited level's tabulated quadrupole moment Q of +231 mb (Stone, IAEA, INDC(NDS)-0833, 2021).", "The hyperfine field rests on the calculated magnetic order, leaves out its orbital and dipolar parts, which can be as large, and isn't given as a value. In our tests on two oxides, with parallel spins, it was 0.9 and 2.9 times the measured one.", "The isomer shift is against Ru metal, from the density at the nucleus by a straight line that is fitted to the measured shifts of 11 sites. Four of those are complex ions, which we calculated in salts of our own choice. We haven't compared this nucleus's calculated couplings with measured ones.", "Spin–orbit coupling is left out, which can move the gradients at and beside Pt. In our tests it moved some heavy elements' by next to nothing, and Bi's in Bi₂Se₃ by over half.", "The gradients are those of the magnetic state, whose order, uneven filling of the orbitals or slight distortion can give a site a gradient or an asymmetry that the structure's symmetry forbids."], "caution": "The crystal's structure or ground state is in some doubt; see the notes after the results.", "values": {"sites": {"Ru": {"isomer_shift_mm_per_s": -0.19, "quadrupole_coupling_mm_per_s": -0.03, "Vzz_1e21_V_per_m2": -0.41, "asymmetry": 0.08, "Vzz_axis": "at 86° to its shortest bond (to Ni)", "contact_hyperfine_field_T": null}}}, "structure": {"cell": {"a": 3.745, "c": 7.573}, "sites": [["Ni", "2a", 0, 0, 0], ["Ru", "2b", 0, 0, 0.5], ["Rh", "2c", 0, 0.5, 0.25], ["Pt", "2d", 0, 0.5, 0.75]], "relaxed_in": "r²SCAN", "starting_structure": "a calculated one from the Alexandria database"}, "ground_state": {"method": "r²SCAN", "program": "dft", "energy_above_hull_meV_per_atom": 72, "magnetic_order": "antiferromagnetic"}, "notes_on_the_results": {"notes": ["At Ru the calculation gives a contact hyperfine field of size 1.0 T.", "By Löwdin's projections, Ru's d orbitals hold 7.25 electrons, and dxy + dx²−y² − (dxz + dyz)/2 − dz² is +0.10, with z along the axis of Vzz. These counts move charge from anions to cations, so they compare only between sites with like neighbours, and to about 0.03 electron. A positive imbalance makes Vzz more positive, but uneven p orbitals, which aren't counted, often outweigh it.", "The remaining notes are on the crystal's structure and ground state.", "Only some starts reach its moments, and DFT often gives such a metal moments that the real one lacks, so this one's may not be real."]}, "run_times": {"this_property": ["r²SCAN single point with electric field gradients, 2 runs (8 atoms, spin-polarised): 99 s (1,944 k-points) and 4.0 min (3,888 k-points) on 16 vCPUs (AMD EPYC).", "r²SCAN single point (8 atoms, 2,400 k-points, spin-polarised): 3.3 min on 16 vCPUs (Intel Xeon).", "Together these used 2.4 vCPU-hours."]}}